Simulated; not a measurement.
{"formula": "MgGeSb2", "space_group": "I-42d", "property": "point defect", "of": {"defect": "interstitial Ge"}, "method": {"name": "r²SCAN+rVV10 supercell at one k-point, searched from several starting structures in PBEsol, corrected for its size, and set against HSE06's band edges", "program": "VASP 6.6.1, with our DFT code for the band edges and the permittivity, and pydefect 0.10.1 for the correction"}, "notes": ["Charges from +4 to 0 were calculated, in a supercell of 48 atoms whose images lie 11.8 Å apart. There, at one mean-value k-point, away from Γ, VASP relaxed 18 defect structures with PBEsol, and then, with r²SCAN+rVV10, the best at each charge that the defect held. A relaxation stops, often at its first step in the second functional, once it is predicted to gain under 4 meV more in the first or 8 meV in the second, and that gain is counted. One that runs out of steps may have up to 50 meV left. The size correction (after Kumagai and Oba) uses a static permittivity of 14.1 to 14.9 by axis.", "Each charge's spin was chosen at a k-point that splits degenerate levels, and in PBEsol unless another came close there, so a higher one may be the true one. Only its likeliest places were calculated, so a lower one may have been missed. Only the nearest neighbours are listed, so longer bonds may be left out.", "The remaining notes are on the crystal's structure and ground state.", "Without spin–orbit coupling, a narrow gap in r²SCAN+rVV10 of a compound of Sb, Te, Hg or Tl can be too wide as well as too narrow.", "With spin–orbit coupling a gap in r²SCAN+rVV10 is usually too narrow, so it needn't be nearer the real one than the gap without."], "caution": "Some of these results are doubtful; see the notes after them.", "structure": {"cell": {"a": 6.41, "c": 12.089}, "sites": [["Mg", "4a", 0, 0, 0], ["Ge", "4b", 0, 0, 0.5], ["Sb", "8d", 0.2717, 0.25, 0.125]], "relaxed_in": "r²SCAN+rVV10", "starting_structure": "a calculated one from the Alexandria database"}, "values": {"stable_charges": null, "transition_levels": null, "formation_energy_with_fermi_level_at_valence_band_top_eV": null, "formation_energy_with_fermi_level_in_mid_gap_eV": null}, "ground_state": {"method": "r²SCAN+rVV10", "program": "our DFT code", "energy_above_hull_meV_per_atom": 94, "magnetic_order": "none"}, "notes_on_the_results": {"notes": ["The band edges are HSE06's, by our DFT code, 1.0 eV apart. Aligned by the mean electrostatic potential, HSE06's valence-band top lies 0.16 eV below r²SCAN+rVV10's, and its conduction-band bottom 0.10 eV above r²SCAN+rVV10's, whose gap is 0.73 eV with the supercell's settings. These values leave out spin–orbit coupling, which narrows the ground state's gap by 0.16 eV. Unless it is said below, a deep level stays put while those edges move, so its depth changes by that edge's shift.", "The defect's levels aren't settled, since at a charge of +4 the whole cell rearranged. Started from the same rearrangement, the perfect supercell gains nothing that matters in PBEsol, so the rearrangement is the defect's own, and reaches too far for this cell.", "The study goes on without counting those runs of the defect, so none of the numbers below is settled. That leaves no calculated state at a charge of +4, though one there may be stable. It may lie far lower, so any formation energy below may be far too high, and any charge beyond those that were calculated is a guess. As the Fermi level rises through the gap, the defect's charge goes from +2 to +1, then 0. (+2/+1) lies 0.20 eV above the valence-band top and 0.79 eV below the conduction-band bottom. (+1/0) lies 0.39 eV above the valence-band top and 0.61 eV below the conduction-band bottom.", "At a charge of +2, it has 2 Mg at 2.87 to 2.91 Å, 2 Ge at 2.99 to 3.02 Å and 6 Sb at 3.05 to 3.16 Å. At a charge of +1, with one unpaired electron and 69% of the atoms' spin on three Ge and two Sb, it has 2 Mg at 2.80 to 2.92 Å, 6 Sb at 2.80 to 3.39 Å and 2 Ge at 3.08 to 3.13 Å. At a charge of 0, it has 2 Mg at 2.75 to 2.87 Å, 5 Sb at 2.75 to 3.25 Å and 2 Ge at 3.20 to 3.23 Å.", "Formation energy, not settled: 1.94 eV with the Fermi level in mid-gap (1.35 eV at the valence-band top and 1.94 eV at the conduction-band bottom), under the conditions of growth that favour the defect most, with a chemical potential, counted from the element at 0 K, of 0.00 eV for Ge, in equilibrium with elemental Ge. These energies put the crystal 94 meV per atom above its competing phases of other formulas, so it is taken as level with them, which narrows the chemical potentials' range or fixes them.", "At a charge of +1 the defect can capture an electron from the conduction-band bottom, which frees 0.61 eV. Its luminescence isn't settled, since its levels aren't, so these numbers are only for information. The atoms then move, by 4.3 amu^½ Å in mass-weighted distance, and give 0.14 eV to phonons, so the emission peaks at 0.47 eV. By the forces that set off that motion, the phonons' mean energy is 16 meV, and so the Huang–Rhys factor is 8.3. That makes the band 0.11 eV wide at half its height in the cold, and 0.20 eV at 300 K. The two states' parabolas cross 0.42 eV up, which is the classical barrier to capture without light. Any error in HSE06's gap passes into these energies.", "At a charge of +4 and 0 at least one starting structure didn't settle, or rearranged the whole cell, and is left out. No run was made at a negative charge, since the search stops where PBEsol shows no level of the defect's own for more electrons, so such a state isn't ruled out. That near the valence-band top, and at so high a charge, (+2/+1) may not lie in the gap at all, given the error of the correction for the cell's size.", "These further numbers aren't settled. A state at a charge of +4 isn't counted, since the whole cell rearranged. If it is counted, then by r²SCAN+rVV10's own states, at +4, +2, +1 and 0, the uncounted state at a charge of +4 misses being stable by 2.18 eV. A carrier in a wide orbital is counted from its band edge there, and moves with it from r²SCAN to HSE06. The energy of so spread a hole depends on the cell. At its one k-point, the perfect crystal's highest filled level lies 0.34 eV below the valence-band top."], "on_the_method": {"known_error": "This sort of defect wasn't checked systematically, but donors' levels deeper than 0.1 eV were 0.4 eV from measured ones on average, and anion vacancies' 0.6 eV; formation energies were 0.5 eV off for Schottky and Frenkel pairs, nearly all in halides, and a like calculation of neutral oxygen vacancies was 0.8 eV off."}}, "run_times": {"this_property": ["Our DFT code, r²SCAN single point, 2 runs (8 atoms): 8 s (36 k-points) and 11 s (147 k-points) on 4 vCPUs (AMD EPYC).", "Our DFT code, r²SCAN single point with band energies, 2 runs (8 atoms, 5×5×5 k-mesh): 9 s (bands at 7 k-points) and 21 s (bands at 61 k-points) on 4 vCPUs (AMD EPYC).", "Our DFT code, HSE06 single point with band energies (8 atoms, 75 k-points, bands at 3 k-points): 64 s on 16 vCPUs (AMD EPYC).", "Our DFT code, r²SCAN single point with band energies (8 atoms, 75 k-points, bands at 4 k-points): 7 s on 4 vCPUs (AMD EPYC).", "Our DFT code, r²SCAN DFPT Γ-point phonons, permittivity and Born charges with their ground state (8 atoms, 147 k-points, further k-points of its own for the field's response): 59 s on 16 vCPUs (AMD EPYC).", "pydefect, finite-size charge corrections, 19 runs: 2 to 4 s each on 4 vCPUs, summing to 50 s.", "Its runs, timed or not, include those on the perfect crystal, and any on an element, but not those behind its hull of competing phases."]}}